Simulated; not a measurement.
{"formula": "Ca5Ge3O11", "space_group": "P-1", "property": "doping limits", "method": {"name": "r²SCAN supercells of the charged native defects, at one k-point, corrected for their size, and set against HSE06's band edges", "program": "VASP 6.6.1, with our DFT code for the band edges and the permittivity, and pydefect 0.10.1 for the correction", "known_error": "Where two crystals' limits differed by 0.75 eV or more, the one with the lower value had reached the higher measured carrier density in 26 of 26 p-type pairs, mostly against three oxides, and 36 of 47 n-type ones, and in wide gaps the limits can be too hopeful by 0.7 eV or more."}, "notes": ["A limit is the Fermi level at which the first of these native defects costs nothing, and says nothing of whether a dopant dissolves or is shallow.", "The remaining notes are on the crystal's structure and ground state.", "The gap in r²SCAN is typically 20 to 30% too narrow, by our tests."], "caution": "Some of these results are doubtful; see the notes after them.", "structure": {"cell": {"a": 6.96, "b": 6.981, "c": 11.019, "alpha": 85.45, "beta": 84.47, "gamma": 77.53}, "sites": [["Ca", "2i", 0.0032, 0.0325, 0.2431], ["Ca", "2i", 0.0747, 0.4506, 0.7536], ["Ca", "2i", 0.2887, 0.7009, 0.0044], ["Ca", "2i", 0.318, 0.6743, 0.4931], ["Ca", "2i", 0.4596, 0.0947, 0.7681], ["Ge", "2i", 0.1939, 0.1828, 0.4636], ["Ge", "2i", 0.2059, 0.2142, 0.0159], ["Ge", "2i", 0.4542, 0.4263, 0.2675], ["O", "2i", 0.0107, 0.6859, 0.8946], ["O", "2i", 0.0251, 0.7118, 0.6051], ["O", "2i", 0.1319, 0.1533, 0.8766], ["O", "2i", 0.1645, 0.1579, 0.621], ["O", "2i", 0.248, 0.5779, 0.2117], ["O", "2i", 0.2834, 0.9664, 0.3873], ["O", "2i", 0.2924, 0.9941, 0.1025], ["O", "2i", 0.3658, 0.3414, 0.4237], ["O", "2i", 0.3742, 0.3612, 0.9633], ["O", "2i", 0.3991, 0.7788, 0.7956], ["O", "2i", 0.4085, 0.4274, 0.6696]], "relaxed_in": "r²SCAN", "starting_structure": "a measured one from the Crystallography Open Database"}, "values": {"host_band_gap_eV": 5.19, "p_type_limit_above_valence_band_eV": 1.26, "n_type_limit_below_conduction_band_eV": 0.83, "growth_for_these_limits": "the best for each doping", "are_only_lower_bounds": true}, "ground_state": {"method": "r²SCAN", "program": "our DFT code", "energy_above_hull_meV_per_atom": 10, "magnetic_order": "none"}, "notes_on_the_results": {"notes": ["The limits are from vacancies of Ca, Ge and O; the vacancies of whole Ge₂O₇ and GeO₄ ions; interstitial Ca, Ge and O; the antisites O on Ca, O on Ge, Ca on O, Ge on O, Ge on Ca and Ca on Ge. Of the sites of Ca and O, only three each were calculated. Net charges are in brackets, with any spin. With its electrons paired, each is taken at its usual charges, or, if it has none, at growing charges of both signs, up to one that is too great for it, and beyond 4 only as far as its ions' full charges lead. Unpaired electrons are tried where one of those states has a level for them. A listed state needn't be the defect's stable one anywhere in the gap, and at a high charge may include carriers that the host traps beside it. No molecular ion was calculated as an interstitial. The supercell has 114 atoms, and its images lie 10.9 Å apart. There, at one mean-value k-point, away from Γ, VASP relaxed 157 defect structures with PBEsol, and then, with r²SCAN, each defect's best at each charge that it held. A relaxation stops, often at its first step in the second functional, once it is predicted to gain under 4 meV more in the first or 8 meV in the second, and that gain is counted. One that runs out of steps may have up to 50 meV left. The size correction (after Kumagai and Oba) uses a static permittivity of 8.8 to 12.8 by axis.", "Aligned by the mean electrostatic potential, HSE06's valence-band top lies 0.76 eV below r²SCAN's, and its conduction-band bottom 0.31 eV above r²SCAN's, whose gap is 4.11 eV with the supercell's settings. The chemical potentials are bounded by the crystal's competing phases, calculated in our DFT code with r²SCAN at 0 K, and by O₂ at 1000 K and 1 bar, with free energies from CODATA and the NIST-JANAF tables. Any lower form of its own formula is ignored. These energies put the crystal 10 meV per atom above its competing phases of other formulas, which is within the functional's error, so it is taken as level with them, which narrows the chemical potentials' range or fixes them.", "p-type limit: 1.26 eV, counted from the valence-band top into the gap. With the Fermi level there, the O vacancy (2+) costs nothing. This is with chemical potentials, counted from the elements at 0 K, of −5.85 eV for Ca, −3.53 eV for Ge and −1.10 eV for O, in equilibrium with O₂ gas at 1000 K and 1 bar, solid CaGeO₃ from the Materials Project and solid Ca₂GeO₄ from the Materials Project.", "In that growth, with the Fermi level at the valence-band top, the formation energies, in the order in which the donors would pin it, are −2.53 eV for the O vacancy (2+), −2.51 eV for Ge on Ca (2+), −3.11 eV for Ca on O (4+), −3.07 eV for the GeO₄ vacancy (4+), −2.58 eV for Ge on O (4+), −3.20 eV for Ge on O (6+), −2.59 eV for Ge on O (5+, spin 1/2), −1.72 eV for interstitial Ge (4+), −0.68 eV for interstitial Ca (2+), −1.39 eV for the Ge₂O₇ vacancy (6+), −0.29 eV for the GeO₄ vacancy (3+, spin 1/2), −0.21 eV for Ca on O (3+, spin 1/2), 0.04 eV for interstitial Ge (3+, spin 1/2), 0.59 eV for the Ge₂O₇ vacancy (5+, spin 1/2), 1.04 eV for Ge on O (3+, spin 1/2), 1.20 eV for interstitial Ge (2+), 0.78 eV for Ge on Ca (+, spin 1/2), 1.58 eV for Ca on O (2+), 3.32 eV for Ge on O (2+), 3.88 eV for O on Ca (2+), 5.79 eV for O on Ge (2+), 3.87 eV for O on Ca (+, spin 1/2), 5.07 eV for interstitial Ge (+, spin 1/2), 5.66 eV for O on Ge (+, spin 1/2) and 7.32 eV for Ge on O (+, spin 1/2). Where a defect costs more at a greater charge, by these energies it never takes that charge with the Fermi level in the gap. For a lower form of Ge on O (6+) there is only a rough estimate from PBEsol, by which it would pin the Fermi level later. Around the O vacancy (2+), one Ge atom nearby moves 1.0 Å away from the site, and then has 4 O at 1.74 to 1.90 Å.", "n-type limit: 0.83 eV, counted from the conduction-band bottom into the gap. With the Fermi level there, interstitial O (2−) costs nothing. This is with chemical potentials, counted from the elements at 0 K, of −4.08 eV for Ca, 0.00 eV for Ge and −2.87 eV for O, in equilibrium with elemental Ge, solid CaGeO₃ from the Materials Project and solid Ca₂GeO₄ from the Materials Project.", "In that growth, with the Fermi level at the conduction-band bottom, the formation energies, in the order in which the acceptors would pin it, are −1.66 eV for interstitial O (2−), −1.55 eV for the Ca vacancy (2−), −2.46 eV for O on Ca (4−), −1.00 eV for the Ge vacancy (4−), −1.41 eV for O on Ge (6−), −0.62 eV for O on Ca (3−, spin 1/2), −0.37 eV for Ca on Ge (2−), 0.33 eV for O on Ge (5−, spin 1/2), 0.32 eV for Ge on O (4−), 0.62 eV for the Ge vacancy (3−, spin 1/2), 1.21 eV for O on Ge (4−), 0.94 eV for Ge on O (3−, spin 1/2), 1.72 eV for Ge on O (2−), 3.78 eV for Ca on O (4−), 2.13 eV for O on Ca (2−), 3.41 eV for O on Ge (3−, spin 1/2), 1.27 eV for interstitial O (−, spin 1/2), 4.00 eV for Ca on O (3−, spin 1/2), 4.92 eV for O on Ge (2−), 2.49 eV for Ca on Ge (−, spin 1/2), 2.73 eV for Ge on O (−, spin 1/2), 2.96 eV for the Ca vacancy (−, spin 1/2), 5.89 eV for O on Ca (−, spin 1/2) and 7.70 eV for O on Ge (−, spin 1/2). For Ca on O (2−), a lower form of Ca on O (4−) and Ca on O (−) there is only a rough estimate from PBEsol, by which each would pin the Fermi level later. Interstitial O (2−) has 2 Ge at 1.84 to 2.10 Å and 2 Ca at 2.51 to 2.58 Å.", "HSE06 often falls short in a gap this wide. DD-RSH-CAM, a hybrid whose exact exchange follows the crystal's screening in r²SCAN, puts the band edges 7.1 eV apart, by our DFT code and without spin–orbit coupling. In oxides that is often 0.5 eV or more too wide. With its edges in place of HSE06's, the same defects would give a p-type limit of 2.67 eV and an n-type limit of 1.38 eV. In our tests on four oxides and nitrides, published n-type limits lay within about 0.2 eV of DD-RSH-CAM's, and three p-type ones between the two hybrids'.", "O on Ca (4+), O on Ca (3+), O on Ge (4+) and O on Ge (3+) are left out, since each doesn't hold that charge here, and takes electrons from the valence band or from distant atoms. Whether a defect holds a charge was tested only in PBEsol or r²SCAN, so a state that is left out might be held with the Fermi level between r²SCAN's band edge and HSE06's. A hole or an electron in a wide orbital that is made of a band's own states is taken to move with that band's edge from r²SCAN to HSE06. The formation energies above include that change, which is 0.76 eV for the Ca vacancy (−, spin 1/2).", "A self-trapped electron in the perfect crystal, which isn't counted here, costs nothing with the Fermi level 0.88 eV below the conduction-band bottom, so by this method it pins the Fermi level there first."]}, "run_times": {"this_property": ["Our DFT code, r²SCAN single point (38 atoms, 18 k-points): 9 s on 16 vCPUs (AMD EPYC).", "Our DFT code, HSE06 single point with band energies (38 atoms, 12 k-points, bands at 2 k-points): 4.3 min on 16 vCPUs (AMD EPYC).", "Our DFT code, r²SCAN single point with band energies (38 atoms, 48 k-points, bands at 4 k-points): 20 s on 16 vCPUs (AMD EPYC).", "Our DFT code, r²SCAN DFPT Γ-point phonons, permittivity and Born charges with their ground state (38 atoms, 18 k-points, further k-points of its own for the field's response): 2.5 min on 16 vCPUs (AMD EPYC).", "pydefect, finite-size charge corrections, 207 runs: 2 to 4 s each on 4 vCPUs, summing to 10 min.", "Our DFT code, r²SCAN DFPT permittivity and Born charges with their ground state (38 atoms, 18 k-points, further k-points of its own for the field's response): 39 s on 16 vCPUs (AMD EPYC).", "Our DFT code, RPA@r²SCAN dielectric matrix at one q-point with its ground state (38 atoms, 2 k-points, 2,167 empty bands, 100 eV screening cutoff): 2.4 min on 16 vCPUs (AMD EPYC).", "Our DFT code, DD-RSH-CAM single point (38 atoms, 12 k-points): 4.5 min on 16 vCPUs (AMD EPYC).", "Our DFT code, DD-RSH-CAM's screened stand-in single point with band energies (38 atoms, 12 k-points, bands at 2 k-points): 5.6 min on 16 vCPUs (AMD EPYC).", "Its runs, timed or not, include those on the perfect crystal, and any on an element, but not those behind its hull of competing phases."]}}